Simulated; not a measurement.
{"formula": "VO(PO4)", "space_group": "P4/n", "property": "dielectric response", "method": {"name": "r²SCAN perturbation theory for the field, and r²SCAN+rVV10 finite displacements for the vibrations, at 0 K", "program": "dft", "known_error": "In our tests against measurements, in r²SCAN, electronic permittivities under 5, in transition metals' compounds, were typically 10% off (4 crystals), and static ones under 20 were 4% off (85, mostly measured at room temperature)."}, "notes": ["The indices and the reflectance, at normal incidence, hold well below the gap and above the vibrations, and the polarisability is by Clausius and Mossotti's relation. A single permittivity is a mean over directions, and the single index and the reflectance follow from the mean electronic permittivity. The principal indices are listed lowest first, and the birefringence is their spread.", "Tensors have x along a and y in the plane of a and b, and a Born tensor is that of the atom at its site's listed position, with a row for each direction of the field. An element's sites are numbered in the structure's order.", "The listed frequencies are harmonic, at Γ and transverse, with each degenerate set given once. Stability away from Γ wasn't calculated.", "The remaining notes are on the crystal's structure and ground state.", "The gap in r²SCAN+rVV10 is typically 20 to 30% too narrow, by our tests."], "structure": {"origin_choice": 2, "cell": {"a": 6.16, "c": 4.156}, "sites": [["V", "2c", 0.25, 0.25, 0.1235], ["P", "2a", 0.25, 0.75, 0], ["O", "2c", 0.25, 0.25, 0.7458], ["O", "8g", 0.0487, 0.7272, 0.7844]], "relaxed_in": "r²SCAN+rVV10", "starting_structure": "a calculated one from the Materials Project"}, "values": {"static_permittivity": 13.4, "electronic_permittivity": 4.21, "ionic_permittivity": 9.21, "refractive_index": 2.05, "principal_refractive_indices": [1.75, 2.188, 2.188], "birefringence": 0.437, "reflectance_below_the_gap": 0.119, "electronic_polarisability_Å3_per_formula_unit": 9.73, "static_permittivity_tensor": [[18.2, 0, 0], [0, 18.2, 0], [0, 0, 3.78]], "electronic_permittivity_tensor": [[4.79, 0, 0], [0, 4.79, 0], [0, 0, 3.06]], "born_charges_e": [{"site": "V", "mean": 5.16, "tensor": [[6.15, -0.34, 0], [0.34, 6.15, 0], [0, 0, 3.17]]}, {"site": "P", "mean": 4.81, "tensor": [[6.07, 0.52, 0], [-0.52, 6.07, 0], [0, 0, 2.3]]}, {"site": "O1", "mean": -0.97, "tensor": [[-0.43, 0.06, 0], [-0.06, -0.43, 0], [0, 0, -2.05]]}, {"site": "O2", "mean": -2.25, "tensor": [[-4.54, -0.02, -0.55], [0.1, -1.35, -0.03], [-0.15, -0.03, -0.86]]}], "infrared_active_frequencies_cm-1": [199, 283, 343, 355, 395, 571, 658, 972, 1023, 1128], "permittivity_that_each_adds": [1.12, 0.04, 5.07, 0.0, 1.38, 0.29, 0.08, 1.11, 0.07, 0.05], "other_optical_frequencies_cm-1": [80, 112, 133, 197, 222, 313, 334, 432, 473, 505, 547, 588, 621, 927, 975, 997, 1024, 1033], "highest_polar_longitudinal_frequency_cm-1": 1174}, "ground_state": {"method": "r²SCAN+rVV10", "program": "dft", "energy_above_hull_meV_per_atom": 21, "magnetic_order": "none"}, "notes_on_the_results": {"notes": ["Of the 9.21 that the ions add to the mean permittivity, 5.07 comes from the vibration at 343 cm⁻¹ (kinetic energy 58% O and 37% V), 1.38 from that at 395 cm⁻¹ (97% O) and 1.12 from that at 199 cm⁻¹ (89% O). The polar vibrations' mean frequency, weighted by what each adds and taken over inverse squares, is 333 cm⁻¹.", "The lowest optical vibration's kinetic energy is 100% O, and the highest one's 70% O and 30% P.", "The structure's symmetry forbids piezoelectricity.", "The remaining notes are on the crystal's structure and ground state.", "The crystal lies 21 meV per atom above another structure of this formula, one from the Materials Project in space group P4/n too but with its atoms arranged differently."]}, "run_times": {"this_property": ["r²SCAN+rVV10 finite-difference Γ-point phonons with their ground state (14 atoms, 90 k-points): 3.9 min on 16 vCPUs (AMD EPYC).", "r²SCAN DFPT permittivity and Born charges with their ground state (14 atoms, 90 k-points, 360-point k-mesh for the field's response in a reduced basis): 77 s on 16 vCPUs (Intel Xeon).", "Together these used 82 vCPU-minutes."]}}